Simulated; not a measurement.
{"formula": "ZrTi4Cu", "space_group": "P4/mmm", "property": "optical response and colour of a metal", "method": {"name": "r²SCAN", "program": "dft", "known_error": "In our tests on 21 metals, its reflectance near 633 nm missed the measured one by 4 percentage points in the median, but by 19 to 28 in copper, TiN and AuAl₂, and in an earlier test by 38 in VN."}, "notes": ["The spectrum is that of independent particles, without local fields or spin–orbit coupling. The free electrons' damping isn't calculated, but taken as 0.1 eV. The transitions between bands are smeared by 0.1 eV, and their lifetimes, which would smooth peaks and dips, are left out.", "A reflectance is a flat surface's at normal incidence, and the colour is that of its mirror reflection in daylight. They and ε are means over polarisations. The film is free-standing and has that mean ε, and the sunlight is AM1.5G. The sphere is far smaller than the wavelength, and a value for a range is a mean over photon energy. The dip is the lowest clear local minimum from 390 to 750 nm, and its place is only rough.", "The lowest plasmon is taken as the first energy at which ε₁ rises through zero with an ε₂ under 2, or under 5 if that zero is sharp. The strongest peak of energy loss can lie far higher. Over 8 eV ε₁ often grazes zero, so the plasmon can be many eV wide, and another zero could have counted. Its energy hasn't been tested against measurement."], "structure": {"cell": {"a": 2.934, "c": 12.011}, "sites": [["Zr", "1a", 0, 0, 0], ["Ti", "2g", 0, 0, 0.3569], ["Ti", "2h", 0.5, 0.5, 0.1977], ["Cu", "1d", 0.5, 0.5, 0.5]], "relaxed_in": "r²SCAN", "starting_structure": "a calculated one from the Alexandria database"}, "values": {"unscreened_plasma_energy_of_free_electrons_eV": 3.34, "least_unscreened_plasma_energy_over_polarisations_eV": 3.17, "polarisation_of_plasmon_and_onset": "none, as they are those of the mean ε", "lowest_plasmon_eV": 16.39, "interband_onset_eV": null, "reflectance_percent": {"450 nm": 49, "550 nm": 62, "633 nm": 62, "650 nm": 62}, "permittivity_at_633_nm": {"ε1": -5.9, "ε2": 23}, "dip_in_reflectance": {"wavelength_nm": 420, "reflectance_percent": 48}, "interband_ε2": {"0.5 eV": 85, "0.75 eV": 57, "1 eV": 50, "1.25 eV": 40, "1.5 eV": 34, "2 eV": 23, "3 eV": 15, "5 eV": 7.9}, "plasmonic_quality_−ε1/ε2_at_633_nm": 0.26, "colour_CIELAB": {"L*": 82, "a*": -2, "b*": 10, "C*": 10}, "sunlight_absorbed_by_an_opaque_piece_percent": 37, "daylight_through_a_10_nm_film_percent": 22, "width_of_hyperbolic_range_eV": 0.0, "absorption_of_a_small_sphere_in_water_um2_per_um3": {"400 to 700 nm": 16, "700 to 1350 nm": 3.8}, "mean_interband_ε2_from_800_to_2500_nm": 51}, "ground_state": {"method": "r²SCAN", "program": "dft", "energy_above_hull_meV_per_atom": 57, "magnetic_order": "none"}, "notes_on_the_results": {"notes": ["The free electrons' plasma energy is 3.34 eV (3.4 across c and 3.2 along c). The mean ε₁ first rises through zero at 2.94 eV, but with an ε₂ of 14 that is too damped to count as a plasmon. The lowest zero that is sharp, or has little loss, is the plasmon at 16.39 eV.", "The mean ε₂ of the transitions between bands is already over 1 at 0.3 eV, the lowest energy that is looked at, so no onset is given. A clear window, in which it stays under 1 just above the plasmon, is looked for only where the plasmon lies under 5 eV.", "The absorption of a small sphere of it in water has no strong, clear peak between 0.5 and 5 eV, but rises to 65 μm² per μm³ by 5 eV. The sphere's plasmon needs ε₁ near −3.5 and a small ε₂.", "From 0.54 eV to 0.77 eV, ε₁ is negative for one polarisation and positive for another, and that is the widest of several such stretches. But to count as hyperbolic it has to be larger in size than ε₂ in both, and no such range is 0.05 eV wide. Within that stretch it comes nearest at 0.64 eV, where ε is −23 + 62i across c and 8.3 + 81i along c."]}, "run_times": {"this_property": ["r²SCAN single point with independent-particle optics (6 atoms, 576 k-points, 288-point k-mesh for the optics, 99 bands, k·p interpolation between the k-points): 61 s on 4 vCPUs (AMD EPYC)."]}}